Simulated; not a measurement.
{"formula": "RbPtPaSe3", "space_group": "Cmcm", "property": "relaxed structure and formation energy", "method": {"name": "r²SCAN+rVV10", "program": "dft", "known_error": "On compounds of Pa to Cm in our tests, with or without rVV10, it missed over 50 measured formation enthalpies by 0.07 to 0.08 eV per atom and 147 volumes by 2.2% on average. Its competing phases and elements may have used any of our builds. Put on one zero, their energies agreed within 0.13 meV per atom in nine of ten, but about one magnetic run in fifty ended in another state."}, "notes": ["A learned potential took the relaxation's first steps, and DFT finished it. No distortion of lower symmetry was looked for, except any that an order of spins or orbitals brings, so the crystal may be unstable against one.", "The values with spin–orbit coupling rest on a further run, with no atom moved. All the others leave it out. With Pa to Cm we haven't tested the coupling's effect on the formation energy against measurement, and it can differ much between functionals and between programs.", "The hull is built from a list of measured and predicted phases of these elements, in the same method. Most of those were relaxed by a learned potential and then loosely by DFT, which in a few left the potential's cell as it was.", "In our tests the cohesive energies of 22 transition metals missed by 0.4 eV per atom on average, and a compound carries its elements' errors in proportion.", "In our tests the cohesive energies of Th to Cm missed by up to 1 eV per atom.", "A label such as Se1 counts that element's sites, in the structure's order.", "The formation energy is relative to bcc Rb, fcc Pt, tetragonal Pa and trigonal Se.", "Our list of phases has no other structure of this formula, so none was compared.", "Few compounds of Pa have been made, so a missing competing phase is likelier than usual.", "Protactinium has no stable isotope, so this crystal is radioactive.", "Its two gaps alone don't show whether spin–orbit coupling has inverted the bands.", "With spin–orbit coupling a gap in r²SCAN+rVV10 is usually too narrow, unless the bands are inverted, so it needn't be nearer the real one than the gap without."], "caution": "Some of these results are doubtful; see the notes after them.", "structure": {"cell": {"a": 4.059, "b": 15.236, "c": 10.317}, "sites": [["Rb", "4c", 0, 0.2501, 0.25], ["Pt", "4c", 0, 0.5288, 0.25], ["Pa", "4a", 0, 0, 0], ["Se", "4c", 0, 0.9285, 0.25], ["Se", "8f", 0, 0.3735, 0.5519]], "relaxed_in": "r²SCAN+rVV10", "before_relaxation": {"source": "a calculated one from the Alexandria database", "space_group": "Cmcm", "cell": {"a": 4.107, "b": 15.734, "c": 10.41}, "sites": [["Rb", "4c", 0, 0.2484, 0.25], ["Pt", "4c", 0, 0.5272, 0.25], ["Pa", "4a", 0, 0, 0], ["Se", "4c", 0, 0.93, 0.25], ["Se", "8f", 0, 0.3778, 0.5519]]}}, "values": {"formation_energy_eV_per_atom": -1.349, "energy_above_hull_meV_per_atom": 10, "cohesive_energy_eV_per_atom": 5.0, "band_gap_eV": 0.48, "gap_is_direct": false, "least_direct_gap_eV": 0.63, "density_g_per_cm3": 7.79, "volume_Å3_per_atom": 26.58, "magnetic_order": "none", "formation_energy_with_spin_orbit_eV_per_atom": -1.344, "band_gap_with_spin_orbit_eV": 0.34, "least_direct_gap_with_spin_orbit_eV": 0.48, "dimensions_of_bonding": 3, "is_polar": false, "nearest_neighbours_Å": {"Pt–Se": 2.53, "Pa–Se": 2.8, "Rb–Se": 3.39}, "neighbours": {"Rb": "8 Se (2 at 3.39, 4 at 3.44 and 2 at 3.64 Å)", "Pt": "4 Se (2 at 2.53 and 2 at 2.54 Å) and 4 Pa at 3.31 Å [PtSe₄ tetrahedron]", "Pa": "6 Se (2 at 2.80 and 4 at 2.85 Å) and 4 Pt at 3.31 Å [PaSe₆ octahedron, angles 85 to 95°]", "Se1": "2 Pt at 2.54 Å (106° apart), 2 Pa at 2.80 Å and 2 Rb at 3.39 Å", "Se2": "1 Pt at 2.53 Å, 2 Pa at 2.85 Å and 3 Rb (2 at 3.44 and 1 at 3.64 Å)"}, "shortest_distances_of_other_pairs_Å": {"Rb–Pt": 3.93}, "lowest_mixture_of_other_formulas": [{"formula": "RbPaSe3", "space_group": "Cmcm", "share_of_atoms": 0.714, "formation_energy_eV_per_atom": -1.597, "structure_is_from": "our own calculations"}, {"formula": "PaPt5", "space_group": "F-43m", "share_of_atoms": 0.143, "formation_energy_eV_per_atom": -0.798, "structure_is_from": "the Materials Project"}, {"formula": "RbPt2Se3", "space_group": "R-3m", "share_of_atoms": 0.143, "formation_energy_eV_per_atom": -0.727, "structure_is_from": "the Materials Project"}], "energy_above_that_mixture_meV_per_atom": 10}, "notes_on_the_results": {"notes": ["With a gap as narrow as this crystal's, r²SCAN+rVV10 can put the wrong valley lowest, as it does in Ge.", "Through its 4 Se, Pt shares edges with 4 Pa, and corners with 2 Pt (Pt–Se–Pt 106°). Through its 6 Se, Pa shares edges with 4 Pt and 2 Pa, and corners with 2 Pa (Pa–Se–Pa 134°). That count leaves out Rb.", "No moments survive from a start with parallel spins.", "The band gap is indirect, from the zone-boundary point k = (0, 1, 0) to the zone-boundary point k = (0.5, 0.5, 0). The least direct gap lies at the zone-boundary point k = (0, 1, 0). Here k is in the reciprocal axes of the conventional cell.", "In r²SCAN+rVV10, a gap as narrow as this crystal's is often half the real one, or less."]}, "run_times": {"relaxation_and_ground_state": ["The learned potential PET-MAD, first guess at the structure, which DFT may not use (12 atoms): 17 s on 4 vCPUs (AMD EPYC).", "r²SCAN+rVV10 single point, 4 runs (12 atoms): from 21 s (160 k-points) to 46 s (48 k-points, spin-polarised) on 4 vCPUs, summing to 2.2 min.", "r²SCAN+rVV10 relaxation (12 atoms, 81 k-points, 6 steps): 13 s on 16 vCPUs (AMD EPYC).", "r²SCAN+rVV10 single point with band energies (12 atoms, 80 k-points, bands at 100 k-points): 12 s on 16 vCPUs (AMD EPYC).", "r²SCAN+rVV10 single point with band energies (12 atoms, 80 k-points, bands at 18 k-points): 29 s on 4 vCPUs (Intel Xeon).", "r²SCAN+rVV10+SOC single point with band energies, 2 runs (12 atoms, 40 k-points): 15 s (bands at 12 k-points) and 18 s (with a search for the band edges over many further k-points) on 16 vCPUs (AMD EPYC).", "Together these used 27 vCPU-minutes."]}}